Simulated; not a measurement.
{"formula": "Y3Al5O12", "space_group": "Ia-3d", "property": "point defect", "of": {"defect": "interstitial O"}, "method": {"name": "r²SCAN supercell at one k-point, searched from several starting structures in PBEsol, relaxed in VASP, given its energies by single points in our DFT code, corrected for its size, and set against HSE06's band edges", "program": "VASP 6.6.1 for the supercells' structures, with our DFT code for their energies, our DFT code for the band edges and the permittivity, and pydefect 0.10.1 for the correction", "known_error": "This sort of defect wasn't checked systematically, but donors' levels deeper than 0.1 eV were 0.4 eV from measured ones on average, and anion vacancies' 0.6 eV; formation energies were 0.5 eV off for Schottky and Frenkel pairs, nearly all in halides, and a like calculation of neutral oxygen vacancies was 0.8 eV off. All those tests but the oxygen vacancies' had VASP's energies for the supercells, and not our DFT code's. The cells weren't relaxed again in our DFT code, which would usually change the energies only slightly. A capture's relaxation and emission peak are more sensitive to that."}, "notes": ["Each charge's spin was chosen in PBEsol, at a k-point that splits degenerate levels, so a higher one may be the true one. Only its likeliest places were calculated, so a lower one may have been missed. Only the nearest neighbours are listed, so longer bonds may be left out. HSE06 often makes so wide a gap too narrow, by a few tenths of an eV or, in the widest, by over 2 eV, so levels may lie further from one edge or both than is given, and one just inside the true gap may be missed. The edges' error also passes into the formation energies of charged states, and of those with a shallow or localised carrier.", "The remaining notes are on the crystal's structure and ground state.", "The gap in r²SCAN is typically 20 to 30% too narrow, by our tests."], "caution": "Some of these results are doubtful; see the notes after them.", "values": {"host_band_gap_eV": 6.25, "stable_charges": [1, 0, -2], "transition_levels": [{"charges": "+1/0", "above_valence_band_eV": 1.15, "below_conduction_band_eV": 5.11}, {"charges": "0/-2", "above_valence_band_eV": 3.54, "below_conduction_band_eV": 2.71}], "formation_energy_with_fermi_level_at_valence_band_top_eV": {"+2": 2.14, "+1": 2.02, "0": 3.16, "-1": 6.8, "-2": 10.24}, "formation_energy_with_fermi_level_in_mid_gap_eV": 3.16, "growth_for_these_energies": {"favours_the_defect": "most", "chemical_potentials_from_elements_at_0_K_eV": {"O": -1.1}, "in_equilibrium_with": ["O₂ gas at 1000 K and 1 bar"]}, "opposite_growth": {"chemical_potentials_from_elements_at_0_K_eV": {"O": -5.54}, "in_equilibrium_with": ["solid YAlO₃ from the Materials Project", "solid YAl₂ from the Materials Project"], "adds_to_formation_energy_eV": 4.44}, "unpaired_electrons": {"+1": 1, "0": 0, "-2": 0}, "capture_of_a_carrier": {"charge_before": -2, "captures": "hole", "zero_phonon_line_eV": 3.44, "relaxation_energy_eV": 1.37, "mean_phonon_energy_meV": 52, "huang_rhys_factor": 26.2, "classical_barrier_to_nonradiative_capture_eV": 0.78, "emission_peak_if_radiative_eV": 2.07, "emission_width_at_300_K_eV": 0.72}}, "structure": {"cell": {"a": 12.01}, "sites": [["Y", "24c", 0.125, 0, 0.25], ["Al", "16a", 0, 0, 0], ["Al", "24d", 0.375, 0, 0.25], ["O", "96h", 0.0307, 0.0504, 0.6489]], "relaxed_in": "r²SCAN", "starting_structure": "a measured one from the Crystallography Open Database"}, "ground_state": {"method": "r²SCAN", "program": "our DFT code", "energy_above_hull_meV_per_atom": 0, "magnetic_order": "none"}, "notes_on_the_results": {"notes": ["Charges from +2 to −2 were calculated, in a supercell of 80 atoms whose images lie 10.4 Å apart. There, at one mean-value k-point, away from Γ, VASP relaxed 23 defect structures with PBEsol, and then, with r²SCAN, the best at each charge that the defect held. A relaxation stops, often at its first step in the second functional, once it is predicted to gain under 4 meV more in the first or 8 meV in the second, and that gain is counted. One that runs out of steps may have up to 50 meV left. The size correction (after Kumagai and Oba) uses a static permittivity of 11.1.", "Aligned by the mean electrostatic potential, HSE06's valence-band top lies 0.84 eV below r²SCAN's, and its conduction-band bottom 0.31 eV above r²SCAN's, whose gap is 5.11 eV with the supercell's settings. Unless it is said below, a deep level stays put while those edges move, so its depth changes by that edge's shift.", "The formation energies and levels are from single points in our DFT code with r²SCAN, at the same k-point, on the structures that VASP relaxed: the perfect cell's and the defect's at charges of +2, +1, 0, −1 and −2. The elements' energies are our DFT code's too, as the chemical potentials are. The structures, the spins, the orbitals that decide which states count and the relaxation that follows a capture are VASP's. So are r²SCAN's own gap and band edges above, and the energy by which the perfect crystal traps a carrier, which therefore compares only roughly with the energies here.", "With r²SCAN, VASP also ran the states that are stable or nearly so in a larger supercell, of 160 atoms whose images lie 12.0 Å apart, but at a charge of +2, a filled level lies too near an empty one there to be sure that it holds its electrons. So they all keep the first cell's energies, of which that state's is less sure than usual.", "The level (0/−2) takes more than one electron at once (negative U), and there the charge −1 lies 0.10 eV higher.", "At a charge of −2, it has 2 Al at 1.77 Å and 2 Y at 2.29 Å. At a charge of 0, it has 1 O at 1.52 Å. At a charge of +1, with one unpaired electron and 61% of the atoms' spin on two O, it has 1 O at 1.49 Å.", "At a charge of +2 it or the atoms near it can rearrange, but the best such structure that was found misses being stable by 0.13 eV where it comes nearest: it has 1 O at 1.35 Å.", "From its element at 0 K, whatever else that would form, it costs 1.10 eV less.", "At a charge of −2 the defect can capture a hole from the valence-band top, which frees 3.44 eV. The atoms then move, by 4.3 amu^½ Å in mass-weighted distance, and give 1.37 eV to phonons, so the emission peaks at 2.07 eV. Of that relaxation, 0.42 eV is the correction for the cell's size, mostly for the ions' polarisation beyond it. The motion and its forces are only those within the cell. By the forces that set off that motion, the phonons' mean energy is 52 meV, and so the Huang–Rhys factor is 26. That makes the band 0.63 eV wide at half its height in the cold, and 0.72 eV at 300 K. The two states' parabolas cross 0.78 eV up, which is the classical barrier to capture without light. Any error in HSE06's gap passes into these energies. This capture is at the level (−1/−2), 3.44 eV above the valence-band top and 2.81 eV below the conduction-band bottom. That isn't among the levels above, since the state at a charge of −1 misses being stable by 0.10 eV where it comes nearest. In that state, with one unpaired electron and 80% of the atoms' spin on two O, it has 2 Al at 1.83 to 2.24 Å, 1 O at 2.01 Å and 2 Y at 2.20 to 2.26 Å, and one O atom has moved 0.8 Å away from it. Stiff modes rule the phonons' mean energy, so the Huang–Rhys factor is a lower bound. The hole is taken from its band's edge, though by this method it first traps itself in this crystal, by 0.69 eV, which would lower the zero-phonon line by as much. In our tests in GaN, this method's emission peaks were 0.15 to 0.9 eV too low.", "O₂ is taken as no richer than at 1000 K and 1 bar, and all else is at 0 K. With the Fermi level less than 1.13 eV below the conduction-band bottom its energy is below zero, so it would form until it had pushed the Fermi level back."]}, "run_times": {"this_property": ["Our DFT code, r²SCAN single point (80 atoms, 3×3×3 k-mesh): 9 s on 16 vCPUs (AMD EPYC).", "Our DFT code, r²SCAN single point, 6 runs (1 k-point): from 14 s (80 atoms) to 1.8 min (81 atoms, spin-polarised, charged cell) on 4 vCPUs (Intel Xeon), summing to 5.4 min.", "Our DFT code, HSE06 single point with band energies (80 atoms, 2×2×2 k-mesh, bands at 1 k-point): 2.5 min on 32 vCPUs (AMD EPYC).", "Our DFT code, r²SCAN single point with band energies (80 atoms, 3×3×3 k-mesh, bands at 4 k-points): 14 s on 16 vCPUs (AMD EPYC).", "Our DFT code, r²SCAN DFPT Γ-point phonons, permittivity and Born charges with their ground state (80 atoms, 3×3×3 k-mesh, further k-points of its own for the field's response): 4.8 min on 16 vCPUs (AMD EPYC).", "pydefect, finite-size charge corrections, 26 runs: 2 to 3 s each on 4 vCPUs, summing to 54 s.", "Its runs, timed or not, include those on the perfect crystal, and any on an element, but not those behind its hull of competing phases."]}}